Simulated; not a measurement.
{"formula": "Ba2PdAuP2", "space_group": "P-6m2", "property": "orbital make-up of the electronic states", "method": {"name": "r²SCAN+rVV10, with Löwdin's projections of the states", "program": "our DFT code", "known_error": "In our tests on 61 crystals, our DFT code and VASP agreed within 0.05 eV on a centre and 1 point on a share nine times in ten, but another choice of orbitals often changes a share by 10 to 60% of itself, and typically moves a centre by 0.1 eV, or by 0.3 for an early metal's d and 0.7 for a metal's p."}, "notes": ["Our DFT code projects the states on free atoms' orbitals, made orthogonal by Löwdin's method, and our own script averages over energy, so counts and shares are approximate.", "A shell's centre is the mean energy of the middle 80% of its filled states, over all its element's atoms, and its marks are the means around their 10% and 90% points. Its count includes its share of the bonds, so a formally empty shell has one too.", "Energies are from the Fermi level, and states are counted down to −12 eV, or −17 for Ba 5p and P 3p. A shell may have gaps between its marks, so its centre is a mean and needn't be a level. Weight in a distant band can pull a mark far out, and the centre too.", "Densities of states are of both spins, and are converged to about 5%, except beside narrow peaks and in dips. Those at the Fermi level are averaged over about 0.1 eV, so beside a steep edge they take in its tail.", "The rest of the states lies in shells that aren't named, such as most elements' outer s, or in no orbital, as between the atoms. Most metals' empty p shells aren't projected on, so their neighbours' counts and shares take in part of that weight.", "The empty d shell of Ba is projected on for the shares, and not for the counts.", "The d shell of Ba is wide enough to take in part of the neighbours' states, so its weight at the Fermi level can be too high.", "These states are calculated without spin–orbit coupling, which would split Au 5d and Ba 5p."], "structure": {"cell": {"a": 4.291, "c": 9.301}, "sites": [["Ba", "2g", 0, 0, 0.2412], ["Pd", "1c", "1/3", "2/3", 0], ["Au", "1f", "2/3", "1/3", 0.5], ["P", "1d", "1/3", "2/3", 0.5], ["P", "1e", "2/3", "1/3", 0]], "relaxed_in": "r²SCAN+rVV10", "starting_structure": "a calculated one from the Open Quantum Materials Database"}, "values": {"filled_shells": {"Ba 5p": {"electrons_per_atom": 6.0, "centre_eV": -13.27, "lower_mark_eV": -13.6, "upper_mark_eV": -12.3}, "Pd 4d": {"electrons_per_atom": 9.4, "centre_eV": -2.86, "lower_mark_eV": -4.2, "upper_mark_eV": -1.2}, "Au 5d": {"electrons_per_atom": 9.6, "centre_eV": -4.92, "lower_mark_eV": -6.0, "upper_mark_eV": -3.2}, "P 3p": {"electrons_per_atom": 4.4, "centre_eV": -2.54, "lower_mark_eV": -5.7, "upper_mark_eV": -0.5}}, "states_at_the_fermi_level_per_eV_per_atom": 0.2, "mean_states_per_eV_per_atom_in_ranges_from_the_fermi_level": {"−1.5 to 0 eV": 0.65, "−0.3 to 0 eV": 0.23, "0 to 0.3 eV": 0.19, "0 to 1.5 eV": 0.29}, "shares_at_the_fermi_level_percent": {"P 3p": 46, "Pd 4d": 19, "Ba 5d": 17, "Au 5d": 7, "the rest": 11}, "states_at_the_fermi_level_per_eV_per_atom_of_its_element": {"Ba 5d": 0.1, "Pd 4d": 0.23, "Au 5d": 0.082, "P 3p": 0.28}}, "ground_state": {"method": "r²SCAN+rVV10", "program": "our DFT code", "energy_above_hull_meV_per_atom": 11, "magnetic_order": "none"}, "notes_on_the_results": {"notes": ["Within 1.5 eV of the Fermi level the density of states, per eV and atom and averaged over about 0.1 eV, is highest (0.98) at −1.25 eV. It stays above half of that from −1.48 to −0.28 eV. Within 1.5 eV of the Fermi level it is lowest (0.16) at +0.40 eV."]}, "run_times": {"this_property": ["Our DFT code, r²SCAN+rVV10 single point with density of states, 2 runs (6 atoms, 400 k-points, 2,268-point k-mesh for the density of states): 18 to 21 s each on 16 vCPUs (AMD EPYC).", "Of these, the runs added for the analysis of the shells (methods run: r²SCAN+rVV10) used 5.6 vCPU-minutes.", "Of these, the runs added for the analysis of the Fermi level (methods run: r²SCAN+rVV10) used 4.8 vCPU-minutes.", "A calculation may also rest on runs that weren't added for it."]}}